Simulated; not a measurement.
{"formula": "Y2Pd4ZnSn3", "space_group": "P-4m2", "property": "optical response and colour of a metal", "method": {"name": "r²SCAN", "program": "dft", "known_error": "In our tests on 21 metals, its reflectance near 633 nm missed the measured one by 4 percentage points in the median, but by 19 to 28 in copper, TiN and AuAl₂, and in an earlier test by 38 in VN."}, "notes": ["The spectrum is that of independent particles, without local fields or spin–orbit coupling. The free electrons' damping isn't calculated, but taken as 0.1 eV. The transitions between bands are smeared by 0.1 eV, and their lifetimes, which would smooth peaks and dips, are left out.", "A reflectance is a flat surface's at normal incidence, and the colour is that of its mirror reflection in daylight. They and ε are means over polarisations. The film is free-standing and has that mean ε, and the sunlight is AM1.5G. The sphere is far smaller than the wavelength, and a value for a range is a mean over photon energy. The dip is the lowest clear local minimum from 390 to 750 nm, and its place is only rough.", "The lowest plasmon is taken as the first energy at which ε₁ rises through zero with an ε₂ under 2, or under 5 if that zero is sharp. The strongest peak of energy loss can lie far higher. Over 8 eV ε₁ often grazes zero, so the plasmon can be many eV wide, and another zero could have counted. Its energy hasn't been tested against measurement."], "structure": {"cell": {"a": 4.323, "c": 11.07}, "sites": [["Y", "2g", 0, 0.5, 0.2602], ["Pd", "1a", 0, 0, 0], ["Pd", "1b", 0.5, 0.5, 0], ["Pd", "2g", 0, 0.5, 0.6328], ["Zn", "1c", 0.5, 0.5, 0.5], ["Sn", "1d", 0, 0, 0.5], ["Sn", "2g", 0, 0.5, 0.8635]], "relaxed_in": "r²SCAN", "starting_structure": "a guess, made by putting other elements into a known structure and scaling its cell"}, "values": {"unscreened_plasma_energy_of_free_electrons_eV": 4.45, "least_unscreened_plasma_energy_over_polarisations_eV": 3.25, "polarisation_of_plasmon_and_onset": "across c", "lowest_plasmon_eV": 12.93, "interband_onset_eV": null, "reflectance_percent": {"450 nm": 39, "550 nm": 46, "633 nm": 56, "650 nm": 59}, "permittivity_at_633_nm": {"ε1": -5.2, "ε2": 8.9}, "dip_in_reflectance": {"wavelength_nm": 410, "reflectance_percent": 34}, "interband_ε2": {"0.5 eV": 93, "0.75 eV": 42, "1 eV": 27, "1.25 eV": 18, "1.5 eV": 13, "2 eV": 8.6, "3 eV": 7.7, "5 eV": 6.2}, "plasmonic_quality_−ε1/ε2_at_633_nm": 0.58, "colour_CIELAB": {"L*": 74, "a*": 6, "b*": 9, "C*": 11}, "sunlight_absorbed_by_an_opaque_piece_percent": 38, "daylight_through_a_10_nm_film_percent": 44, "width_of_hyperbolic_range_eV": 0.0, "absorption_of_a_small_sphere_in_water_um2_per_um3": {"400 to 700 nm": 26, "700 to 1350 nm": 6.3}, "mean_interband_ε2_from_800_to_2500_nm": 33}, "ground_state": {"method": "r²SCAN", "program": "dft", "energy_above_hull_meV_per_atom": 86, "magnetic_order": "none"}, "notes_on_the_results": {"notes": ["The free electrons' plasma energy is 4.45 eV (4.9 across c and 3.2 along c). The plasmon is given for light polarised across c, where the crystal conducts best. That polarisation's ε₁ first rises through zero at 2.84 eV, but with an ε₂ of 7.7 that is too damped to count as a plasmon. The lowest zero that is sharp, or has little loss, is the plasmon at 12.93 eV.", "Up to 8 eV, the mean ε₂ of the transitions between bands has a local peak of 11 at 3.6 eV. For light polarised across c, the ε₂ of the transitions between bands is already over 1 at 0.3 eV, the lowest energy that is looked at, so no onset is given. A clear window, in which it stays under 1 just above the plasmon, is looked for only where the plasmon lies under 5 eV.", "At 633 nm, by axis, ε is −3.8 + 9.6i across c and −7.9 + 7.7i along c. Depending on the polarisation, it reflects 52% across c and 66% along c, a contrast of 14 points.", "The absorption of a small sphere of it in water has no strong, clear peak between 0.5 and 5 eV, but rises to 72 μm² per μm³ by 5 eV. The sphere's plasmon needs ε₁ near −3.5 and a small ε₂.", "From 2.38 eV to 2.83 eV, ε₁ is negative for one polarisation and positive for another, and that is the widest of several such stretches. But to count as hyperbolic it has to be larger in size than ε₂ in both, and no such range is 0.05 eV wide. Within that stretch it comes nearest at 2.52 eV, where ε is −1.5 + 9.3i across c and 2.0 + 8.5i along c."]}, "run_times": {"this_property": ["r²SCAN single point with independent-particle optics (10 atoms, 294 k-points, 147-point k-mesh for the optics, 168 bands, k·p interpolation between the k-points): 99 s on 4 vCPUs (AMD EPYC)."]}}